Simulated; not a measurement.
{"formula": "AgBSe2", "space_group": "I-42d", "property": "point defect", "of": {"defect": "N on Se's site"}, "method": {"name": "r²SCAN supercell at one k-point, searched from several starting structures in PBEsol, corrected for its size, and set against HSE06's band edges", "program": "VASP 6.6.1, with our DFT code for the band edges and the permittivity, and pydefect 0.10.1 for the correction", "known_error": "Twenty-four acceptors' levels were 0.26 eV from measured ones on average, and mostly too deep; formation energies were 0.5 eV off for Schottky and Frenkel pairs, nearly all in halides, and a like calculation of neutral oxygen vacancies was 0.8 eV off."}, "notes": ["Charges from +1 to −1 were calculated, in a supercell of 48 atoms whose images lie 10.2 Å apart. There, at one mean-value k-point, away from Γ, VASP relaxed eight defect structures with PBEsol, and then, with r²SCAN, the best at each charge that the defect held. A relaxation stops, often at its first step in the second functional, once it is predicted to gain under 4 meV more in the first or 8 meV in the second, and that gain is counted. One that runs out of steps may have up to 50 meV left. The size correction (after Kumagai and Oba) uses a static permittivity of 9.3 to 10.8 by axis.", "Only the nearest neighbours are listed, so longer bonds may be left out.", "The remaining notes are on the crystal's structure and ground state.", "r²SCAN puts Cu's and Ag's filled d levels too high, so such a compound's gap is typically 0.6 to 1.1 eV too narrow, and can close."], "caution": "Some of these results are doubtful; see the notes after them.", "values": {"stable_charges": null, "transition_levels": null, "formation_energy_with_fermi_level_at_valence_band_top_eV": null, "formation_energy_with_fermi_level_in_mid_gap_eV": null}, "structure": {"cell": {"a": 5.79, "c": 9.119}, "sites": [["Ag", "4a", 0, 0, 0], ["B", "4b", 0, 0, 0.5], ["Se", "8d", 0.3302, 0.25, 0.125]], "relaxed_in": "r²SCAN", "starting_structure": "a calculated one from the Alexandria database"}, "ground_state": {"method": "r²SCAN", "program": "our DFT code", "energy_above_hull_meV_per_atom": 54, "magnetic_order": "none"}, "notes_on_the_results": {"notes": ["The band edges are HSE06's, by our DFT code, 2.6 eV apart. Aligned by the mean electrostatic potential, HSE06's valence-band top lies 0.35 eV below r²SCAN's, and its conduction-band bottom 0.13 eV above r²SCAN's, whose gap is 2.13 eV with the supercell's settings. Unless it is said below, a deep level stays put while those edges move, so its depth changes by that edge's shift.", "The defect's levels aren't settled, since at a charge of +1 the whole cell rearranged. Started from the same rearrangement, the perfect supercell gains nothing that matters in PBEsol, so the rearrangement is the defect's own, and reaches too far for this cell.", "The study goes on without counting those runs of the defect, so none of the numbers below is settled. That leaves no calculated state at a charge of +1, though one there may be stable. It may lie far lower, so any formation energy below may be far too high, and any charge beyond those that were calculated is a guess. As the Fermi level rises through the gap, the defect's charge goes from 0 to −1. (0/−1) is shallow: no deeper state of its hole was found, and a hydrogen-like model with a calculated band mass of 0.43 free-electron masses binds it by roughly 0.056 eV.", "At a charge of −1, it has 2 B at 1.42 Å and 2 Ag at 2.45 to 2.53 Å, where Se had 2 B at 2.09 Å and 2 Ag at 2.66 Å, and lies 0.5 Å off the site.", "Formation energy, not settled: 2.07 eV with the Fermi level in mid-gap (3.33 eV at the valence-band top and 0.76 eV at the conduction-band bottom), under the conditions of growth that favour the defect most, with chemical potentials, counted from the elements at 0 K, of −2.39 eV for N and −0.11 eV for Se, in equilibrium with solid BSe from our own calculations and solid BN from the Materials Project. These energies put the crystal 54 meV per atom above its competing phases of other formulas, so it is taken as level with them, which narrows the chemical potentials' range or fixes them.", "At a charge of +1 at least one starting structure didn't settle, or rearranged the whole cell, and is left out.", "These further numbers aren't settled. A state at a charge of +1 isn't counted, since the whole cell rearranged. If it is counted, then by r²SCAN's own states, at +1 and −1, the uncounted state at a charge of +1 misses being stable by 0.41 eV."]}, "run_times": {"this_property": ["Our DFT code, r²SCAN single point (8 atoms, 75 k-points): 8 s on 4 vCPUs (Intel Xeon Platinum 8488C).", "Our DFT code, HSE06 single point with band energies (8 atoms, 75 k-points, bands at 5 k-points): 72 s on 16 vCPUs (Intel Xeon).", "Our DFT code, r²SCAN single point with band energies (8 atoms, 5×5×5 k-mesh, bands at 4 k-points): 7 s on 4 vCPUs (Intel Xeon).", "Our DFT code, r²SCAN DFPT Γ-point phonons, permittivity and Born charges with their ground state (8 atoms, 5×5×5 k-mesh, further k-points of its own for the field's response): 32 s on 16 vCPUs (AMD EPYC).", "pydefect, finite-size charge corrections, 8 runs: 2 to 4 s each on 4 vCPUs (AMD EPYC), summing to 21 s.", "Its runs, timed or not, include those on the perfect crystal, and any on an element, but not those behind its hull of competing phases."]}}